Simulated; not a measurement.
{"formula": "Hf4SbAsP2", "space_group": "P-6m2", "property": "Mössbauer parameters", "of": {"nucleus": "121Sb"}, "method": {"name": "r²SCAN", "program": "dft", "known_error": "In our tests its isomer shifts missed 16 measured ones by 0.5 mm/s on average, and its quadrupole couplings missed 83 measured ones of various elements, three of them Sb's, by 10% in the median."}, "notes": ["The parameters are for atoms at rest. Velocities are for the γ ray of 37.13 keV. The coupling is eQVzz, for the ground level's tabulated quadrupole moment Q of −543 mb (Stone, IAEA, INDC(NDS)-0833, 2021).", "The isomer shift is against InSb, from the density at the nucleus by a straight line that is fitted to the measured shifts of 16 sites. In our tests that line put InSb itself at +0.47 mm/s, and not at zero. How well it ranks similar crystals hasn't been tested.", "Spin–orbit coupling is left out, which can move the gradients at and beside Hf and Sb. In our tests it moved some heavy elements' by next to nothing, and Bi's in Bi₂Se₃ by over half."], "values": {"sites": {"Sb": {"isomer_shift_mm_per_s": 1.57, "quadrupole_coupling_mm_per_s": 1.01, "Vzz_1e21_V_per_m2": -2.31, "asymmetry": 0, "Vzz_axis": "along c"}}}, "structure": {"cell": {"a": 3.755, "c": 12.841}, "sites": [["Hf", "2g", 0, 0, 0.3661], ["Hf", "2h", "1/3", "2/3", 0.1521], ["Sb", "1a", 0, 0, 0], ["As", "1d", "1/3", "2/3", 0.5], ["P", "2i", "2/3", "1/3", 0.2581]], "relaxed_in": "r²SCAN", "starting_structure": "a calculated one from the Open Quantum Materials Database"}, "ground_state": {"method": "r²SCAN", "program": "dft", "energy_above_hull_meV_per_atom": 4, "magnetic_order": "none"}, "notes_on_the_results": {"notes": ["By Löwdin's projections, Sb's valence shell holds 1.49 s and 3.70 p electrons, of which the p orbital along the axis of Vzz holds 1.27 electrons, and the two across it 1.21 each on average. These counts move charge from anions to cations, so they compare only between sites with like neighbours, and to about 0.03 electron. In our tests an imbalance of under 0.2 electron followed the gradient poorly. In a few test crystals an s electron was worth about −19 mm/s of shift, and a p electron +1."]}, "run_times": {"this_property": ["r²SCAN single point with electric field gradients (8 atoms, 3,388 k-points): 23 s on 16 vCPUs (AMD EPYC).", "r²SCAN single point with electric field gradients (8 atoms, 1,445 k-points): 37 s on 4 vCPUs (AMD EPYC).", "r²SCAN single point (8 atoms, 676 k-points): 37 s on 4 vCPUs (AMD EPYC).", "Together these used 11 vCPU-minutes."]}}